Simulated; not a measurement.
{"formula": "Ti3In2Al", "space_group": "P4/mmm", "property": "electric field gradients and quadrupole couplings", "method": {"name": "r²SCAN", "program": "dft", "known_error": "In our tests on 74 crystals, none a known magnet or with a U, 83 quadrupole couplings lay typically 10% from the measured ones, but small ones can be far off, and in four salts with nearly degenerate d orbitals Fe's Mössbauer splittings were mostly 1.6 to 3 times too large."}, "notes": ["The gradients are for atoms at rest. Vzz is the tensor's principal value of largest size. A coupling is the size of eQVzz/h, for the isotope's tabulated quadrupole moment Q (Stone, IAEA, INDC(NDS)-0833, 2021). A site's number counts its element's sites in the structure's order.", "Spin–orbit coupling is left out, which can move the gradients at and beside In. In our tests it moved some heavy elements' by next to nothing, and Bi's in Bi₂Se₃ by over half.", "The gradients are those of the magnetic state, whose order, uneven filling of the orbitals or slight distortion can give a site a gradient or an asymmetry that the structure's symmetry forbids. Where it makes a site's atoms differ, the largest is given. An NQR line leaves out the hyperfine field of that order, which would split it.", "The remaining notes are on the crystal's structure and ground state.", "r²SCAN can give a metal moments that are too large, or that the real one lacks, and can choose the wrong order."], "caution": "Some of these results are doubtful; see the notes after them.", "structure": {"cell": {"a": 2.932, "c": 12.635}, "sites": [["Ti", "1a", 0, 0, 0], ["Ti", "2g", 0, 0, 0.3502], ["In", "2h", 0.5, 0.5, 0.1747], ["Al", "1d", 0.5, 0.5, 0.5]], "relaxed_in": "r²SCAN", "starting_structure": "a calculated one from the Alexandria database"}, "values": {"sites": {"Ti1": {"Vzz_1e21_V_per_m2": 0.64, "asymmetry": 0.0, "isotope": "49Ti", "quadrupole_coupling_size_MHz": 3.85, "highest_NQR_line_MHz": 0.824}, "Ti2": {"Vzz_1e21_V_per_m2": 3.29, "asymmetry": 0.0, "isotope": "49Ti", "quadrupole_coupling_size_MHz": 19.7, "highest_NQR_line_MHz": 4.21}, "In": {"Vzz_1e21_V_per_m2": -12.3, "asymmetry": 0.0, "isotope": "115In", "quadrupole_coupling_size_MHz": 229, "highest_NQR_line_MHz": 38.2}, "Al": {"Vzz_1e21_V_per_m2": -2.46, "asymmetry": 0.0, "Vzz_axis": "along c", "isotope": "27Al", "quadrupole_coupling_size_MHz": 8.72, "highest_NQR_line_MHz": 2.62}}}, "ground_state": {"method": "r²SCAN", "program": "dft", "energy_above_hull_meV_per_atom": 3, "magnetic_order": "antiferromagnetic", "kind_of_order_is_decided_in_this_method": false}, "notes_on_the_results": {"notes": ["By Löwdin's projections, Al's p orbital along the axis of Vzz holds 0.99 electrons, and the two across it 0.77 each on average. These counts move charge from anions to cations, so they compare only between sites with like neighbours, and to about 0.03 electron. In our tests such counts followed large changes of a gradient, but not always those of about 10%.", "At Ti1, Ti2 and In, a coarser mesh of k-points may change the gradient by up to a quarter, or by 0.04 × 10²¹ V/m² where it is small.", "The remaining notes are on the crystal's structure and ground state.", "The magnetic order is undecided, since the lowest states are too close to rank with confidence."]}, "run_times": {"this_property": ["r²SCAN single point with electric field gradients, 3 runs (12 atoms, spin-polarised): from 2.4 min (392 k-points) to 5.1 min (900 k-points) on 16 vCPUs (AMD EPYC), summing to 10 min.", "r²SCAN single point (12 atoms, 484 k-points, spin-polarised): 3.5 min on 16 vCPUs (AMD EPYC).", "Together these used 3.7 vCPU-hours."]}}